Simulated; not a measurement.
{"formula": "ZnAlSbTe", "space_group": "R3m", "property": "lattice thermal conductivity", "of": {"temperature_K": 600}, "method": {"name": "the phonons' Boltzmann equation with three-phonon, four-phonon and isotope scattering, and wave-like tunnelling between branches, on forces from r²SCAN+rVV10", "program": "The DFT code, phono3py 4.13 and FourPhonon 1.3, with our own scripts for the force constants", "known_error": "In our test of r²SCAN near 300 K on 44 crystals that are bonded in three dimensions, it lay typically 13% above single crystals' measured values and 50% above polycrystals', and one in ten was off by a factor of 2."}, "notes": ["The crystal is taken as perfectly ordered, and any mixing of its elements on one kind of site, as in a solid solution, would usually lower the conductivity, and greatly if their masses differ widely.", "The conductivity is a mean over directions, for the perfect lattice as it is at 0 K, whether or not that survives to this temperature.", "The force constants were fitted to the forces in 150 randomly displaced supercells, with Born charges found by perturbation theory with r²SCAN.", "The strongest bonds set the cubic forces' share, which says little of a loosely held atom.", "The carriers' medians are weighted by the heat that each mode carries, and that of the free path needn't be the product of the other two. These medians follow whichever modes still carry the heat, so more scattering can raise them.", "Branches are counted from the lowest at each wavevector.", "The phonons' mesh has 3,249 wavevectors, and a listed mode's share of the heat is that of all its equivalent wavevectors together. The modes nearest Γ also stand for the longer waves that the mesh misses, so their shares, and those of the lowest frequencies, depend on the mesh. The four-phonon rates are sampled at random, so the lifetime and share of a mode that is scattered mostly that way can be far off.", "Tunnelling between branches is in the conductivity, and is left out of the shares of the heat and of the medians.", "The grains' walls are taken to scatter every phonon. The values by axis within one grain have the bulk crystal's tunnelling.", "Wavevectors q are in the reciprocal axes of the conventional cell.", "The values leave out spin–orbit coupling.", "The remaining notes are on the crystal's structure and ground state.", "The gap in r²SCAN+rVV10 is typically 20 to 30% too narrow, by our tests.", "With spin–orbit coupling a gap in r²SCAN+rVV10 is usually too narrow, so it needn't be nearer the real one than the gap without."], "caution": "Some of these results are doubtful; see the notes after them.", "values": {"conductivity_W_per_m_K": 7.1, "conductivity_by_axis_W_per_m_K": {"a": 7.2, "b": 7.2, "c": 6.7}, "isotopically_pure_conductivity_W_per_m_K": 7.1, "conductivity_in_100_nm_grains_W_per_m_K": 3.9, "conductivity_by_axis_within_one_100_nm_grain_W_per_m_K": {"a": 4.2, "b": 4.2, "c": 3.3}, "frequency_below_which_heat_is_carried_in_100_nm_grains_cm-1": {"50%": 59, "90%": 98}, "percent_of_heat_by_the_lowest_three_branches_in_100_nm_grains": 60, "lattice_thermal_diffusivity_mm2_per_s": 5.0, "isochoric_heat_capacity_MJ_per_m3_K": 1.42, "heat_carriers": {"median_free_path_nm": 45, "median_speed_km_per_s": 2.2, "median_lifetime_ps": 21, "percent_of_heat_capacity_that_carries_half_the_heat": 1.5}, "frequency_below_which_heat_is_carried_cm-1": {"50%": 41, "90%": 84}, "percent_of_heat_by_frequency_cm-1": {"0 to 20": 19, "20 to 40": 30, "40 to 60": 20, "60 to 80": 17, "80 to 100": 8, "100 to 120": 2, "over 120": 3}, "percent_of_heat_by_branch": {"1": 25, "2": 29, "3": 20, "4": 12, "5": 11, "6": 2, "7 to 12": 1}, "modes_that_carry_the_most_heat": [{"branch": 2, "at": "q = (1/19, 0, 0)", "equivalent_wavevectors": 6, "frequency_cm-1": 11, "speed_km_per_s": 2.5, "lifetime_ps": 580, "percent_of_heat": 5.6}, {"branch": 3, "at": "q = (1/19, 0, 0)", "equivalent_wavevectors": 6, "frequency_cm-1": 21, "speed_km_per_s": 4.4, "lifetime_ps": 130, "percent_of_heat": 3.8}, {"branch": 1, "at": "q = (1/19, 0, 0)", "equivalent_wavevectors": 6, "frequency_cm-1": 10, "speed_km_per_s": 2.4, "lifetime_ps": 290, "percent_of_heat": 2.5}, {"branch": 3, "at": "q = (0, 0, 1/3)", "equivalent_wavevectors": 2, "frequency_cm-1": 24, "speed_km_per_s": 4.6, "lifetime_ps": 160, "percent_of_heat": 2.2}, {"branch": 1, "at": "q = (1/19, 0, 1/3)", "equivalent_wavevectors": 6, "frequency_cm-1": 17, "speed_km_per_s": 2.5, "lifetime_ps": 220, "percent_of_heat": 2.1}, {"branch": 3, "at": "q = (1/19, 0, 1/3)", "equivalent_wavevectors": 6, "frequency_cm-1": 29, "speed_km_per_s": 4.0, "lifetime_ps": 77, "percent_of_heat": 2.0}, {"branch": 2, "at": "q = (1/19, 1/19, 1/3)", "equivalent_wavevectors": 12, "frequency_cm-1": 23, "speed_km_per_s": 2.4, "lifetime_ps": 140, "percent_of_heat": 1.9}, {"branch": 2, "at": "q = (1/19, 0, 1/3)", "equivalent_wavevectors": 6, "frequency_cm-1": 18, "speed_km_per_s": 2.5, "lifetime_ps": 200, "percent_of_heat": 1.9}], "heat_capacity_weighted_anharmonic_linewidth_percent_of_frequency": 2.0, "that_linewidth_without_four_phonon_scattering_percent": 0.7, "cubic_forces_at_classical_thermal_displacements_percent_of_harmonic": 27, "four_phonon_percent_of_heat_carrying_phonons_scattering": 26, "tunnelling_percent_of_conductivity": 1}, "structure": {"cell": {"a": 4.33, "c": 21.197}, "sites": [["Zn", "3a", 0, 0, 0], ["Al", "3a", 0, 0, 0.4969], ["Sb", "3a", 0, 0, 0.1229], ["Te", "3a", 0, 0, 0.6225]], "relaxed_in": "r²SCAN+rVV10", "starting_structure": "a calculated one from the Alexandria database"}, "ground_state": {"method": "r²SCAN+rVV10", "program": "dft", "energy_above_hull_meV_per_atom": 9, "magnetic_order": "none"}, "notes_on_the_results": {"notes": ["The conductivity would be 45% higher without four-phonon scattering, and 1% lower in the relaxation-time approximation.", "Our own correction for the longest sound waves, which phono3py's mesh samples poorly, gives 11% of the conductivity.", "By the fitted force constants, the lowest optical mode at Γ is 46 cm⁻¹, moving the atoms mostly perpendicular to c, with 47% of its kinetic energy on Sb, 26% on Te and 18% on Zn; and the lowest mode of the waves that double the cell, at q = (0, 0, 3/2), is 36 cm⁻¹, moving the atoms mostly perpendicular to c, with 62% of its kinetic energy on Te and 38% on Zn. Under 40 cm⁻¹ the fit can be off by tens of cm⁻¹, and can hide a weak instability.", "A separate calculation of its harmonic spectrum, by frozen waves, found no imaginary mode at its own wavevectors."]}, "run_times": {"this_property": ["Drawing of randomly displaced supercells: 1 s on 4 vCPUs (Intel Xeon).", "r²SCAN+rVV10 single point, 147 runs: from 6 s (16 atoms, 2×2×2 k-mesh) to 87 s (24 atoms, 12 k-points) on 4 vCPUs, summing to 56 min.", "r²SCAN+rVV10 single point, 7 runs: from 5 s (24 atoms, 12 k-points) to 9 s (32 atoms, 2×2×2 k-mesh) on 16 vCPUs, summing to 51 s.", "r²SCAN DFPT permittivity and Born charges with their ground state (4 atoms, 196 k-points, further k-points of its own for the field's response): 53 s on 4 vCPUs (AMD EPYC 9R45).", "phono3py and FourPhonon, phonon Boltzmann transport with three-phonon scattering and randomly sampled four-phonon processes, after a fit of force constants to given forces (4 atoms, 3,249 three-phonon q-points): 1.8 min on 16 vCPUs (AMD EPYC).", "Together these used 4.5 vCPU-hours."]}}